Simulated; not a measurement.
{"formula": "Sc3OsC4", "space_group": "Immm", "property": "relaxed structure and formation energy", "method": {"name": "r²SCAN", "program": "dft", "known_error": "On alloys and other crystals with few anions or none in our tests, it missed measured formation enthalpies by 0.05 eV per atom and volumes by 1.5% on average. Its competing phases and elements may have used one too. Put on one zero, their energies agreed within 0.13 meV per atom in nine of ten, but about one magnetic run in fifty ended in another state."}, "notes": ["A learned potential took the relaxation's first steps, and DFT finished it. No distortion of lower symmetry was looked for, except any that an order of spins or orbitals brings, so the crystal may be unstable against one.", "The values with spin–orbit coupling rest on a further run, with no atom moved. All the others leave it out.", "The hull is built from a list of measured and predicted phases of these elements, in the same method. Most of those were relaxed by a learned potential and then loosely by DFT, which in a few left the potential's cell as it was.", "In our tests the cohesive energies of 22 transition metals missed by 0.4 eV per atom on average, and a compound carries its elements' errors in proportion.", "The states at the Fermi level are averaged over about 0.1 eV.", "A label such as Sc1 counts that element's sites, in the structure's order."], "values": {"formation_energy_eV_per_atom": -0.551, "energy_above_hull_meV_per_atom": 2, "cohesive_energy_eV_per_atom": 6.88, "band_gap_eV": 0.0, "states_at_fermi_level_per_eV_per_atom": 0.28, "unenhanced_sommerfeld_coefficient_mJ_per_K2_per_mol_of_atoms": 0.67, "density_g_per_cm3": 6.72, "volume_Å3_per_atom": 11.53, "magnetic_order": "none", "formation_energy_with_spin_orbit_eV_per_atom": -0.548, "band_gap_with_spin_orbit_eV": 0.0, "states_at_fermi_level_with_spin_orbit_per_eV_per_atom": 0.32, "dimensions_of_bonding": 3, "is_polar": false, "nearest_neighbours_Å": {"C–C": 1.44, "Os–C": 2.19, "Sc–C": 2.35}, "neighbours": {"Sc1": "8 C at 2.41 Å, 4 Os at 2.79 Å and 6 Sc (4 at 3.25 and 2 at 3.34 Å)", "Sc2": "6 C (2 at 2.35 and 4 at 2.38 Å), 2 Os at 2.89 Å and 8 Sc (4 at 3.15, 2 at 3.25 and 2 at 3.34 Å)", "Os": "4 C at 2.19 Å and 8 Sc (4 at 2.79 and 4 at 2.89 Å)", "C": "1 C at 1.44 Å, 1 Os at 2.19 Å and 5 Sc (1 at 2.35, 2 at 2.38 and 2 at 2.41 Å)"}, "shortest_distances_of_other_pairs_Å": {"Os–Os": 3.34}, "lowest_mixture_of_other_formulas": [{"formula": "Sc5Os2C7", "space_group": "Cmmm", "share_of_atoms": 0.875, "formation_energy_eV_per_atom": -0.547, "structure_is_by_analogy": true}, {"formula": "Sc15C19", "space_group": "P4/mnc", "share_of_atoms": 0.069, "formation_energy_eV_per_atom": -0.563, "structure_is_from": "the Materials Project"}, {"formula": "Sc4C3", "space_group": "I-43d", "share_of_atoms": 0.057, "formation_energy_eV_per_atom": -0.641, "structure_is_from": "the Materials Project"}], "energy_above_that_mixture_meV_per_atom": 2}, "measured": ["Measured at an unlisted temperature: a = 3.327 Å, b = 4.479 Å and c = 12.357 Å (Vogt et al., Inorganic Chemistry, 2009; COD 4302611). The relaxed volume is 0.2% larger. In the measured cell, the relaxed fractional coordinates put every atom within 0.01 Å of its measured place.", "Measured: volume 11.51 Å³/atom (293 K, diffraction)."], "structure": {"cell": {"a": 3.34, "b": 4.473, "c": 12.345}, "sites": [["Sc", "2a", 0, 0, 0], ["Sc", "4j", 0.5, 0, 0.3092], ["Os", "2c", 0.5, 0.5, 0], ["C", "8l", 0, 0.3392, 0.3717]], "relaxed_in": "r²SCAN", "before_relaxation": {"source": "a measured one from the Crystallography Open Database", "space_group": "Immm", "cell": {"a": 3.327, "b": 4.479, "c": 12.357}, "sites": [["Sc", "2a", 0, 0, 0], ["Sc", "4j", 0.5, 0, 0.309], ["Os", "2c", 0.5, 0.5, 0], ["C", "8l", 0, 0.3386, 0.3714]]}}, "notes_on_the_results": {"notes": ["The formation energy is relative to hcp Sc (ferromagnetic in r²SCAN, unlike the real metal; the moments lower it by about 40 meV per atom), hcp Os and graphite.", "Another structure of this formula, a measured one (COD 4302612) in space group C2/m, lies 3 meV per atom below the crystal, which counts as a tie, and has nearly the same volume.", "The relaxed crystal is itself among the listed phases, one from the Materials Project, and the Materials Project or the COD lists a sample in its space group.", "No lower state came from starting with parallel or opposed spins."]}, "run_times": {"relaxation_and_ground_state": ["r²SCAN single point, 8 runs (8 atoms): from 6 s (384 k-points, light settings) to 15 s (960 k-points) on 4 vCPUs (AMD EPYC), summing to 83 s.", "r²SCAN single point, 4 runs (16 atoms, spin-polarised, light settings): from 11 s (196 k-points) to 14 s (240 k-points) on 16 vCPUs (AMD EPYC), summing to 53 s.", "r²SCAN relaxation, 2 runs (8 atoms): 8 s (405 k-points, 6 steps) and 11 s (960 k-points, 5 steps) on 16 vCPUs (AMD EPYC).", "r²SCAN single point with band energies (8 atoms, 480 k-points, bands at 408 k-points): 11 s on 16 vCPUs (AMD EPYC).", "r²SCAN single point with density of states (8 atoms, 243 k-points, 1,944-point k-mesh for the density of states): 9 s on 16 vCPUs (AMD EPYC).", "r²SCAN+SOC single point with density of states (8 atoms, 243 k-points, 1,944-point k-mesh for the density of states): 18 s on 16 vCPUs (AMD EPYC).", "Together these used 35 vCPU-minutes."]}}